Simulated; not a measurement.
{"formula": "Sr2SnSe5", "space_group": "P2_12_12", "property": "relaxed structure and ground state", "method": {"name": "AM05", "program": "VASP 6.6.1", "in_general": "The crystal is relaxed with density functional theory in VASP, a plane-wave PAW code, using AM05, a GGA functional, with spin. DFT starts from a learned potential's guess (PET-MAD or PET-OMat) where that lies near the starting structure, and from the starting structure too where the guess goes far. A few collinear magnetic orders are tried wherever a moment survives, and the relaxation keeps the starting symmetry unless such an order lowers it. All this is at 0 K, for perfectly ordered crystals, without zero-point energy, spin–orbit coupling, a Hubbard U or long-range dispersion forces. VASP gives the energies, forces and stresses, and our own optimiser moves the atoms and the cell, with the stress corrected for the finite cutoff."}, "values": {"volume_Å3_per_atom": 26.79, "density_g_per_cm3": 5.34, "formation_energy_eV_per_atom": -1.176, "band_gap_eV": 0.95, "least_direct_gap_eV": 1.02, "magnetic_order": "none"}, "structure": {"cell": {"a": 12.074, "b": 16.503, "c": 8.604}, "sites": [["Sr", "4c", 0.1151, 0.1787, 0.2563], ["Sr", "4c", 0.118, 0.1795, 0.7594], ["Sr", "4c", 0.2465, 0.431, 0.2417], ["Sr", "4c", 0.2482, 0.4303, 0.7387], ["Sn", "4c", 0.0524, 0.6045, 0.5077], ["Sn", "4c", 0.0908, 0.6744, 0.9831], ["Se", "2a", 0, 0, 0.3449], ["Se", "2a", 0, 0, 0.8391], ["Se", "2b", 0, 0.5, 0.2796], ["Se", "2b", 0, 0.5, 0.7291], ["Se", "4c", 0.0576, 0.8896, 0.5137], ["Se", "4c", 0.0621, 0.891, 0.0142], ["Se", "4c", 0.1209, 0.3255, 0.9943], ["Se", "4c", 0.1325, 0.3186, 0.4947], ["Se", "4c", 0.127, 0.7382, 0.7139], ["Se", "4c", 0.1317, 0.7529, 0.23], ["Se", "4c", 0.2406, 0.0733, 0.5142], ["Se", "4c", 0.2476, 0.571, 0.9867]], "relaxed_in": "AM05", "starting_structure": "a measured one from the Crystallography Open Database", "before_relaxation": {"space_group": "P2_12_12", "cell": {"a": 12.057, "b": 16.583, "c": 8.639}, "sites": [["Sr", "4c", 0.1148, 0.1787, 0.2545], ["Sr", "4c", 0.1172, 0.1793, 0.7584], ["Sr", "4c", 0.2457, 0.4294, 0.2415], ["Sr", "4c", 0.247, 0.4291, 0.7404], ["Sn", "4c", 0.053, 0.6034, 0.5], ["Sn", "4c", 0.0927, 0.674, 0.9855], ["Se", "2a", 0, 0, 0.3489], ["Se", "2a", 0, 0, 0.8433], ["Se", "2b", 0, 0.5, 0.273], ["Se", "2b", 0, 0.5, 0.7204], ["Se", "4c", 0.0579, 0.8914, 0.5117], ["Se", "4c", 0.061, 0.8933, 0.0115], ["Se", "4c", 0.1179, 0.3254, 0.9945], ["Se", "4c", 0.1279, 0.3186, 0.495], ["Se", "4c", 0.1309, 0.7389, 0.723], ["Se", "4c", 0.1333, 0.7482, 0.2344], ["Se", "4c", 0.2424, 0.0731, 0.5132], ["Se", "4c", 0.2454, 0.5698, 0.9876]]}}, "measured": ["Measured at an unlisted temperature: a = 12.057 Å, b = 16.583 Å and c = 8.639 Å (Assoud et al., Chemistry of Materials, 2004; COD 4000404). The relaxed volume is 0.8% smaller. In the measured cell, the relaxed fractional coordinates put every atom within 0.10 Å of its measured place."], "notes_on_the_results": {"notes": ["Relaxed Sr₂SnSe₅: space group P2_12_12, 64 atoms in the primitive cell, 26.79 Å³ per atom, 5.34 g/cm³", "Neighbours: Sr1, Sr2 and Sr3 have 9 Se at 3.09 to 3.55 Å. Sr4 has 9 Se at 3.12 to 3.33 Å. Sn1 has 5 Se at 2.56 to 2.97 Å [1 more Se at 3.55 Å]. Sn2 has 4 Se at 2.54 to 2.58 Å [SnSe₄, with angles of 99 to 138°]. Se1 and Se2 have 2 Se at 2.43 to 2.46 Å (105 to 107° apart) and 4 Sr at 3.33 to 3.36 Å. Se3 and Se4 have 2 Sn at 2.65 to 2.69 Å (86 to 88° apart) and 2 Sr at 3.20 to 3.21 Å. Se5 and Se6 have 1 Se at 2.43 to 2.46 Å and 4 Sr at 3.19 to 3.30 Å. Se7, Se8, Se11 and Se12 have 1 Sn at 2.55 to 2.57 Å and 4 Sr at 3.09 to 3.31 Å. Se9 has 2 Sn at 2.58 and 2.97 Å (100° apart) and 3 Sr (1 at 3.27, 1 at 3.28 and 1 at 3.55 Å). Se10 has 1 Sn at 2.54 Å and 3 Sr (1 at 3.20, 1 at 3.26 and 1 at 3.28 Å). The shortest Sn–Sn distance is 3.67 Å and Sr–Sn 3.98 Å.", "Formation energy: −1.176 eV per atom, from fcc Sr (space group Fm-3m), grey Sn (space group Fd-3m) and trigonal Se (space group P3_121).", "Magnetism: no moments survive from a start with parallel spins.", "Band gap (AM05): 0.95 eV, indirect, from the zone-boundary point k = (0, 0, 0.5) to Γ. The least direct gap is 1.02 eV, at Γ. Here k is in the reciprocal axes of the conventional cell."]}, "run_times": {"this_calculation": ["The learned potential PET-MAD, first guess at the structure, which DFT may not use (64 atoms): 13 s on 4 vCPUs (AMD EPYC).", "VASP, AM05 single point, 2 runs (64 atoms): 22 min (12 k-points) and 24 min (4 k-points, spin-polarised, light settings) on 32 vCPUs (AMD EPYC).", "The learned potential PET-OMat, finite-difference Hessian to precondition DFT's relaxation (64 atoms): 21 s on 4 vCPUs (Intel Xeon).", "VASP, AM05 relaxation (64 atoms, 8 k-points, 4 steps): 52 min on 32 vCPUs (AMD EPYC).", "VASP, AM05 single point with band energies (64 atoms, 12 k-points, bands at 66 k-points): 2.3 h on 32 vCPUs (AMD EPYC).", "Together these used 125 vCPU-hours."]}}